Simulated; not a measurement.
{"formula": "MgAl2O4", "space_group": "Cmcm", "property": "doping limits", "method": {"name": "r²SCAN supercells of the charged native defects, at one k-point, corrected for their size, and set against HSE06's band edges", "program": "VASP 6.6.1, with our DFT code for the band edges and the permittivity, and pydefect 0.10.1 for the correction", "known_error": "Where two crystals' limits differed by 0.75 eV or more, the one with the lower value had reached the higher measured carrier density in 26 of 26 p-type pairs, mostly against three oxides, and 36 of 47 n-type ones, and in wide gaps the limits can be too hopeful by 0.7 eV or more."}, "notes": ["The limits are from vacancies of Mg, Al and O; interstitial Mg, Al and O; the antisites O on Mg, O on Al, Mg on O, Al on O, Al on Mg and Mg on Al. Net charges are in brackets, with any spin. With its electrons paired, each is taken at its usual charges, or, if it has none, at growing charges of both signs, up to one that is too great for it, and beyond 4 only as far as its ions' full charges lead. Unpaired electrons are tried where one of those states has a level for them. A listed state needn't be the defect's stable one anywhere in the gap, and at a high charge may include carriers that the host traps beside it. The supercell has 112 atoms, and its images lie 10.7 Å apart. There, at one mean-value k-point, away from Γ, VASP relaxed 110 defect structures with PBEsol, and then, with r²SCAN, each defect's best at each charge that it held. A relaxation stops, often at its first step in the second functional, once it is predicted to gain under 4 meV more in the first or 8 meV in the second, and that gain is counted. One that runs out of steps may have up to 50 meV left. The size correction (after Kumagai and Oba) uses a static permittivity of 11.5 to 18.4 by axis.", "A limit is the Fermi level at which the first of these native defects costs nothing, and says nothing of whether a dopant dissolves or is shallow.", "The remaining notes are on the crystal's structure and ground state.", "The gap in r²SCAN is typically 20 to 30% too narrow, by our tests."], "caution": "Some of these results are doubtful; see the notes after them.", "values": {"host_band_gap_eV": 7.12, "p_type_limit_above_valence_band_eV": 0.98, "n_type_limit_below_conduction_band_eV": 2.22, "growth_for_these_limits": "the best for each doping"}, "structure": {"cell": {"a": 2.775, "b": 9.17, "c": 9.372}, "sites": [["Mg", "4c", 0, 0.1113, 0.25], ["Al", "8f", 0, 0.3656, 0.0731], ["O", "4a", 0, 0, 0], ["O", "4c", 0, 0.4518, 0.25], ["O", "8f", 0, 0.2699, 0.6101]], "relaxed_in": "r²SCAN", "starting_structure": "a calculated one from the Open Quantum Materials Database"}, "ground_state": {"method": "r²SCAN", "program": "our DFT code", "energy_above_hull_meV_per_atom": 97, "magnetic_order": "none"}, "notes_on_the_results": {"notes": ["Aligned by the mean electrostatic potential, HSE06's valence-band top lies 0.93 eV below r²SCAN's, and its conduction-band bottom 0.04 eV above r²SCAN's, whose gap is 6.15 eV with the supercell's settings. The chemical potentials are bounded by the crystal's competing phases, calculated in our DFT code with r²SCAN at 0 K, and by O₂ at 1000 K and 1 bar, with free energies from CODATA and the NIST-JANAF tables. Any lower form of its own formula is ignored. These energies put the crystal 55 meV per atom above its competing phases of other formulas, so it is taken as level with them, which narrows the chemical potentials' range or fixes them. No growth is in equilibrium with so unstable a crystal. Its own atoms' chemical potentials are on average 0.06 eV higher than those that are used, and one element's may be many times that, which could shift a limit either way.", "p-type limit: 0.98 eV, counted from the valence-band top into the gap. With the Fermi level there, Al on Mg (+) costs nothing. This is with chemical potentials, counted from the elements at 0 K, of −4.85 eV for Mg, −6.62 eV for Al and −1.10 eV for O, in equilibrium with O₂ gas at 1000 K and 1 bar, solid MgO from the Materials Project and solid Mg₃Al₁₄O₂₄ from the Materials Project.", "In that growth, with the Fermi level at the valence-band top, the formation energies, in the order in which the donors would pin it, are −0.98 eV for Al on Mg (+), −1.36 eV for the O vacancy (2+), 0.21 eV for interstitial Al (3+), 0.50 eV for Al on O (5+), 2.19 eV for Mg on O (4+), 3.16 eV for Al on O (4+, spin 1/2), 2.10 eV for interstitial Mg (2+), 4.15 eV for Mg on O (3+, spin 1/2), 5.03 eV for Al on O (3+), 2.18 eV for the O vacancy (+, spin 1/2), 6.85 eV for interstitial Al (2+, spin 1/2), 7.16 eV for Mg on O (2+), 9.65 eV for Al on O (2+, spin 1/2), 4.92 eV for O on Mg (+, spin 1/2), 5.82 eV for O on Al (+, spin 1), 9.23 eV for interstitial Mg (+, spin 1/2), 12.74 eV for Mg on O (+, spin 1/2) and 15.06 eV for Al on O (+). For a lower form of Al on O (5+) there is only a rough estimate from PBEsol, by which it would pin the Fermi level later. Al on Mg (+) has 6 O at 1.90 to 2.11 Å, where Mg had 6 O at 2.02 to 2.20 Å.", "n-type limit: 2.22 eV, counted from the conduction-band bottom into the gap. With the Fermi level there, Mg on Al (−) costs nothing. This is with chemical potentials, counted from the elements at 0 K, of −0.43 eV for Mg, 0.00 eV for Al and −5.52 eV for O, in equilibrium with elemental Al, solid MgO from the Materials Project and solid Mg₃Al₁₄O₂₄ from the Materials Project.", "In that growth, with the Fermi level at the conduction-band bottom, the formation energies, in the order in which the acceptors would pin it, are −2.22 eV for Mg on Al (−), −3.27 eV for the Mg vacancy (2−), −4.48 eV for the Al vacancy (3−), −2.08 eV for O on Al (5−), −0.37 eV for O on Mg (4−), 0.45 eV for the Al vacancy (2−, spin 1/2), 1.25 eV for O on Al (4−, spin 1/2), 2.12 eV for O on Mg (3−, spin 1/2), 3.77 eV for O on Al (3−), 3.96 eV for interstitial O (2−), 1.98 eV for the Mg vacancy (−, spin 1/2), 10.58 eV for Mg on O (4−), 8.08 eV for Al on O (3−), 5.51 eV for O on Mg (2−), 10.03 eV for Mg on O (3−, spin 1/2), 7.05 eV for O on Al (2−, spin 1/2), 8.17 eV for Al on O (2−, spin 1/2), 9.41 eV for Mg on O (2−), 6.61 eV for interstitial O (−, spin 1/2), 8.70 eV for Al on O (−), 9.24 eV for O on Mg (−, spin 1/2), 9.82 eV for Mg on O (−, spin 1/2) and 12.12 eV for O on Al (−). Where a defect costs more at a greater charge, by these energies it never takes that charge with the Fermi level in the gap. Mg on Al (−) has 6 O at 1.94 to 2.06 Å, where Al had 6 O at 1.84 to 1.98 Å.", "HSE06 often falls short in a gap this wide. DD-RSH-CAM, a hybrid whose exact exchange follows the crystal's screening in r²SCAN, puts the band edges 9.1 eV apart, by our DFT code and without spin–orbit coupling. In oxides that is often 0.5 eV or more too wide. With its edges in place of HSE06's, the same defects would give a p-type limit of 2.45 eV and an n-type limit of 2.73 eV. In our tests on four oxides and nitrides, published n-type limits lay within about 0.2 eV of DD-RSH-CAM's, and three p-type ones between the two hybrids'.", "O on Mg (2+), O on Al (3+) and O on Al (2+) are left out, since each doesn't hold that charge here, and takes electrons from the valence band or from distant atoms. Whether a defect holds a charge was tested only in PBEsol or r²SCAN, so a state that is left out might be held with the Fermi level between r²SCAN's band edge and HSE06's. A hole or an electron in a wide orbital that is made of a band's own states is taken to move with that band's edge from r²SCAN to HSE06. The formation energies above include that change, which is 0.04 eV for interstitial Mg (+, spin 1/2) and 0.93 eV for O on Mg (+, spin 1/2).", "The remaining notes are on the crystal's structure and ground state.", "The crystal lies 97 meV per atom above another structure of this formula, a measured one (COD 9005807) in space group Fd-3m."]}, "run_times": {"this_property": ["Our DFT code, r²SCAN single point (14 atoms, 80 k-points): 6 s on 4 vCPUs (AMD EPYC).", "Our DFT code, HSE06 single point with band energies (14 atoms, 40 k-points, bands at 3 k-points): 22 s on 16 vCPUs (AMD EPYC).", "Our DFT code, r²SCAN single point with band energies (14 atoms, 225 k-points, bands at 4 k-points): 14 s on 4 vCPUs (Intel Xeon).", "Our DFT code, r²SCAN DFPT Γ-point phonons, permittivity and Born charges with their ground state (14 atoms, 80 k-points, further k-points of its own for the field's response): 14 s on 16 vCPUs (AMD EPYC).", "pydefect, finite-size charge corrections, 152 runs: 1 to 3 s each on 4 vCPUs, summing to 5.5 min.", "Our DFT code, r²SCAN DFPT permittivity and Born charges with their ground state (14 atoms, 80 k-points, further k-points of its own for the field's response): 6 s on 16 vCPUs (AMD EPYC).", "Our DFT code, RPA@r²SCAN dielectric matrix at one q-point with its ground state (14 atoms, 5 k-points, 1,071 empty bands, 150 eV screening cutoff): 10 s on 16 vCPUs (AMD EPYC).", "Our DFT code, DD-RSH-CAM single point (14 atoms, 40 k-points): 15 s on 16 vCPUs (AMD EPYC).", "Our DFT code, DD-RSH-CAM's screened stand-in single point with band energies (14 atoms, 40 k-points, bands at 3 k-points): 24 s on 16 vCPUs (AMD EPYC).", "Its runs, timed or not, include those on the perfect crystal, and any on an element, but not those behind its hull of competing phases."]}}